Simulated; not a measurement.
{"formula": "Sc3Au", "space_group": "Immm", "property": "Bader charges", "method": {"name": "r²SCAN, with Bader's analysis of the density", "program": "our DFT code", "known_error": "In our tests on over 100 crystals, our DFT code's and VASP's mean charges of an element differed by 0.01 e in the median, and by about 0.3 e at most, in perchlorates, where our DFT code's match a calculation with all the electrons."}, "notes": ["A Bader charge is not an oxidation state: in a salt it's usually smaller, and in an alloy it also counts how the atoms share the space.", "Our own script averages the atoms' charges, and gives any maximum of the density on a bond between two like atoms of a non-metal or metalloid to those atoms.", "Electrons between the atoms, as in an electride, count as an atom's unless the density has a maximum there.", "The values leave out spin–orbit coupling."], "caution": "Some of these results are doubtful; see the notes after them.", "structure": {"cell": {"a": 3.516, "b": 4.823, "c": 10.243}, "sites": [["Sc", "2a", 0, 0, 0], ["Sc", "4j", 0.5, 0, 0.2836], ["Au", "2c", 0.5, 0.5, 0]], "relaxed_in": "r²SCAN", "starting_structure": "a calculated one from the Alexandria database"}, "values": {"mean_charges_e": {"Sc": null, "Au": -2.58}, "mean_basin_volumes_Å3": {"Sc": 15.3, "Au": 35.6}, "electrons_outside_the_atoms_per_formula_unit": null}, "ground_state": {"method": "r²SCAN", "program": "our DFT code", "energy_above_hull_meV_per_atom": 91, "magnetic_order": "none"}, "notes_on_the_results": {"notes": ["The density has maxima away from the nuclei, whose 0.71 electrons per formula unit belong to no atom.", "Some are so faint that a small change of the density could remove them. Sc has +1.10 e with them and about +0.86 without, so its charge is not settled.", "The basins leave out 6% of the cell, where the density is under 0.001 electrons per bohr³ or belongs to no atom.", "The remaining notes are on the crystal's structure and ground state.", "Another structure of this formula, one from Alexandria in space group Pnma, lies 61 meV per atom below the crystal."]}, "run_times": {"this_property": ["Our DFT code, r²SCAN single point with Bader charges (4 atoms, 2,560 k-points): 51 s on 4 vCPUs (Intel Xeon)."]}}